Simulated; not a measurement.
{"formula": "Sr2ScO3F", "space_group": "P4/nmm", "property": "band gap under pressure", "method": {"name": "r²SCAN, from cells of slightly less and more volume with the shape and atoms relaxed, at 0 K", "program": "dft", "known_error": "In our tests of r²SCAN on nine mostly stiff crystals without moments, the gap's dE/d ln V was on average 1.0 eV from the measured one and its dE/dP 7 meV per GPa, though a soft crystal's error per GPa can be many times that."}, "notes": ["The remaining notes are on the crystal's structure and ground state.", "The gap in r²SCAN is typically 20 to 30% too narrow, by our tests."], "structure": {"origin_choice": 2, "cell": {"a": 4.044, "c": 12.876}, "sites": [["Sr", "2c", 0.25, 0.25, 0.104], ["Sr", "2c", 0.25, 0.25, 0.378], ["Sc", "2c", 0.25, 0.25, 0.7626], ["O", "2c", 0.25, 0.25, 0.9175], ["O", "4f", 0.75, 0.25, 0.2613], ["F", "2c", 0.25, 0.25, 0.5691]], "relaxed_in": "r²SCAN", "starting_structure": "a calculated one, made by putting other elements into a structure from the Materials Project or the Crystallography Open Database and relaxing it with the learned potential PET-OMat"}, "values": {"gap_slope_with_pressure_meV_per_GPa": 40.5, "gap_slope_with_log_volume_eV": -4.24, "least_direct_gap_slope_with_log_volume_eV": -3.59, "hydrostatic_bulk_modulus_GPa": 105}, "ground_state": {"method": "r²SCAN", "program": "dft", "energy_above_hull_meV_per_atom": 18, "band_gap_eV": 4.29, "magnetic_order": "none"}, "notes_on_the_results": {"notes": ["With 2% less and more volume (steps of 0.02 in ln V), and the shape and atoms relaxed, the pressure changes by +2.19 and −2.00 GPa, which is a bulk modulus of 105 GPa. Each 1% of volume changes a by 0.33% and c by 0.34%.", "The r²SCAN gap changes by +86 meV when squeezed and by −84 meV when stretched, so dE/d ln V is −4.24 eV and dE/dP is 40.5 meV per GPa.", "The least direct gap changes by +72 meV when squeezed and by −72 meV when stretched, so its dE/d ln V is −3.59 eV and its dE/dP is 34.3 meV per GPa."]}, "run_times": {"this_property": ["r²SCAN relaxation in a fixed cell, 5 runs (14 atoms, 243 k-points): from 6 s (1 step) to 14 s (3 steps) on 16 vCPUs, summing to 54 s.", "r²SCAN single point with band energies, 3 runs (14 atoms, 50 k-points, bands at 31 k-points): 11 s each on 4 vCPUs (AMD EPYC), summing to 33 s.", "Together these used 17 vCPU-minutes."]}}